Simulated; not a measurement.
{"formula": "BiInSe3", "space_group": "R3m", "property": "point defect", "of": {"defect": "Se on Bi's site"}, "method": {"name": "HSE06 supercell at one k-point, with the atoms held where r²SCAN+rVV10 left them after a search in PBEsol, and corrected for its size", "program": "VASP 6.6.1, with our DFT code for the band gap and the permittivities, our DFT code for the step to the valence-band top, and pydefect 0.10.1 for the correction", "known_error": "This sort of defect wasn't checked systematically, but donors' levels deeper than 0.1 eV were 0.3 eV from measured ones on average, and anion vacancies' 0.5 eV. Any check of this hybrid's levels against measurement, here or in the notes, used r²SCAN's step from the supercell's highest filled level to the valence-band top. None was repeated with the hybrid's own step, which is used here. That step is calculated in our DFT code, and is taken to be the same in VASP."}, "notes": ["Charges from +1 to −3 were calculated, in a supercell of 50 atoms whose images lie 10.7 Å apart. There, at one mean-value k-point, away from Γ, VASP relaxed 19 defect structures with PBEsol, and then, with r²SCAN+rVV10, the best at each charge that the defect held. A relaxation stops, often at its first step in the second functional, once it is predicted to gain under 4 meV more in the first or 8 meV in the second, and that gain is counted. One that runs out of steps may have up to 50 meV left. The size correction (after Kumagai and Oba) uses a static permittivity of 13 to 53 by axis.", "The remaining notes are on the crystal's structure and ground state.", "The ground state's two gaps alone don't show whether spin–orbit coupling has inverted the bands.", "Without spin–orbit coupling, the gap in r²SCAN+rVV10 of a compound of Pb, Bi or Po can be far wider than the real one, as it is in PbTe and Bi₂Te₃.", "With spin–orbit coupling a gap in r²SCAN+rVV10 is usually too narrow, unless the bands are inverted, so it needn't be nearer the real one than the gap without."], "caution": "Some of these results are doubtful; see the notes after them.", "values": {"host_band_gap_eV": 1.22, "stable_charges": [1, -1, -3], "transition_levels": [{"charges": "+1/-1", "above_valence_band_eV": 0.51, "below_conduction_band_eV": 0.71}, {"charges": "-1/-3", "above_valence_band_eV": 0.91, "below_conduction_band_eV": 0.31}]}, "structure": {"cell": {"a": 4.046, "c": 28.743}, "sites": [["Bi", "3a", 0, 0, 0], ["In", "3a", 0, 0, 0.2021], ["Se", "3a", 0, 0, 0.3886], ["Se", "3a", 0, 0, 0.5968], ["Se", "3a", 0, 0, 0.8232]], "relaxed_in": "r²SCAN+rVV10", "starting_structure": "a calculated one from the Materials Project"}, "ground_state": {"method": "r²SCAN+rVV10", "program": "our DFT code", "energy_above_hull_meV_per_atom": 4, "magnetic_order": "none"}, "notes_on_the_results": {"notes": ["VASP then ran HSE06 on five of the defect's structures and on the perfect cell, with the atoms held. Those are the states that were stable in r²SCAN or might become so, and the hybrid hasn't tested any other charge. The valence-band top is the perfect cell's highest level, moved by HSE06's own step from its k-point to the true top, and the gap of 1.2 eV is HSE06's by our DFT code. These values leave out spin–orbit coupling, which narrows the ground state's gap by 0.51 eV. The step from the perfect cell's highest filled level to the valence-band top is 0.18 eV, by two HSE06 runs in our DFT code on r²SCAN+rVV10's structures: the perfect supercell at its one k-point, and the crystal's own cell on a k-mesh. Having only one k-point shifts that level, usually downwards through the exact exchange, and counting the step from it cancels that error.", "As the Fermi level rises through the gap, the defect's charge goes from +1 to −1, then −3. (+1/−1) lies 0.51 eV above the valence-band top and 0.71 eV below the conduction-band bottom. It takes more than one electron at once (negative U), and there the charge 0 lies 0.14 eV higher. (−1/−3) lies 0.91 eV above the valence-band top and 0.31 eV below the conduction-band bottom. It takes more than one electron at once (negative U), and there the charge −2 lies 0.31 eV higher.", "Counting from the valence-band top, the study from r²SCAN+rVV10's energies, in the same gap, has (+1/−1) at 0.50 eV; (−1/−3) at 0.93 eV.", "At a charge of +1, it has 6 Se at 2.52 to 2.97 Å, where Bi had 6 Se at 2.82 to 3.08 Å. At a charge of −1, it has 3 Se at 2.50 to 2.60 Å, where Bi had 6 Se at 2.82 to 3.08 Å (of which 3 Se are now 4.13 Å away), and lies 1.4 Å off the site. At a charge of −3, it has 2 Se at 2.48 to 2.72 Å and 1 Bi at 2.78 Å, where Bi had 6 Se at 2.82 to 3.08 Å (of which 4 Se are now 3.35 to 4.56 Å away), and lies 1.6 Å off the site, and one Se atom has moved 0.9 Å away from the defect's site.", "Places off the site weren't searched at a charge of +1, and so small an ion may lie lower at one. Only the nearest neighbours are listed, so longer bonds may be left out."]}, "run_times": {"this_property": ["Our DFT code, r²SCAN single point, 2 runs (5 atoms): 8 s (100 k-points) and 16 s (392 k-points) on 4 vCPUs (AMD EPYC).", "Our DFT code, r²SCAN single point with band energies, 3 runs (5 atoms): from 7 s (144 k-points, bands at 4 k-points) to 13 s (100 k-points, bands at 33 k-points) on 4 vCPUs (AMD EPYC), summing to 32 s.", "Our DFT code, HSE06 single point with band energies (5 atoms, 121 k-points, bands at 7 k-points): 2.3 min on 16 vCPUs (AMD EPYC).", "Our DFT code, r²SCAN DFPT Γ-point phonons, permittivity and Born charges with their ground state (5 atoms, 200 k-points, further k-points of its own for the field's response): 36 s on 16 vCPUs (AMD EPYC).", "pydefect, finite-size charge corrections, 24 runs: 1 to 3 s each on 4 vCPUs (AMD EPYC), summing to 47 s.", "Our DFT code, HSE06 single point of the perfect supercell for the step to the valence-band top (50 atoms, 1 k-point): 28 s on 16 vCPUs (Intel Xeon).", "Our DFT code, HSE06 single point with band edges for the step to the valence-band top (5 atoms, 147 k-points): 22 s on 16 vCPUs (Intel Xeon).", "Its runs, timed or not, include those on the perfect crystal, and the semilocal search for the defect's structures."]}}